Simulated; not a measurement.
{"formula": "Sc2O3", "space_group": "C2/m", "property": "infrared spectrum", "method": {"name": "r²SCAN, from the harmonic vibrations at Γ and the Born charges", "program": "dft", "known_error": "In our tests of r²SCAN on 200 measured infrared and Raman lines of 41 crystals, half of the frequencies were within 1.6% and nine in ten within 7%, soft ones worst, but no intensity was compared with a measurement."}, "notes": ["By symmetry, the optical modes are 14Ag + 7Bg, seen in Raman spectra alone; and 7Au + 14Bu, seen in infrared spectra alone.", "The lines are at their harmonic, transverse frequencies. Stability away from Γ wasn't calculated. Only some are described one by one, mostly the strongest. Intensities are areas, averaged over directions and for a mole of the formula as it's written. A relative one has the largest as 100, and is null where symmetry forbids the line. Brackets give the direction of the field that is absorbed. Only the main shares of the kinetic energy are given. A line with no motion named may still stretch bonds.", "The remaining notes are on the crystal's structure and ground state.", "The gap in r²SCAN is typically 20 to 30% too narrow, by our tests."], "caution": "Some of these results are doubtful; see the notes after them.", "structure": {"cell": {"a": 13.245, "b": 3.192, "c": 7.995, "beta": 100.6}, "sites": [["Sc", "4i", 0.1358, 0, 0.4866], ["Sc", "4i", 0.1918, 0, 0.1366], ["Sc", "4i", 0.4689, 0, 0.184], ["O", "2a", 0, 0, 0], ["O", "4i", 0.033, 0, 0.6586], ["O", "4i", 0.2908, 0, 0.3786], ["O", "4i", 0.3263, 0, 0.0349], ["O", "4i", 0.3741, 0, 0.7206]], "relaxed_in": "r²SCAN", "starting_structure": "a calculated one from the Open Quantum Materials Database"}, "values": {"infrared_active_lines": 21, "strongest_line_cm-1": 327, "its_intensity_km_per_mol": 1359, "total_intensity_km_per_mol": 5498, "highest_polar_longitudinal_frequency_cm-1": 739, "lines": [{"frequency_cm-1": 120, "symmetry": "Bg", "relative_intensity": null, "raman_active": true, "kinetic_energy": "Sc 80%, O 20%"}, {"frequency_cm-1": 181, "symmetry": "Bu (⊥ b)", "relative_intensity": 19, "raman_active": false, "kinetic_energy": "O 52%, Sc 48%"}, {"frequency_cm-1": 262, "symmetry": "Bu (⊥ b)", "relative_intensity": 15, "raman_active": false, "kinetic_energy": "Sc 57%, O 43%"}, {"frequency_cm-1": 297, "symmetry": "Au (∥ b)", "relative_intensity": 83, "raman_active": false, "kinetic_energy": "O 80%, Sc 20%", "motion": "stretches Sc–O"}, {"frequency_cm-1": 327, "symmetry": "Bu (⊥ b)", "relative_intensity": 100, "raman_active": false, "kinetic_energy": "O 62%, Sc 38%", "motion": "stretches Sc–O"}, {"frequency_cm-1": 364, "symmetry": "Bu (⊥ b)", "relative_intensity": 16, "raman_active": false, "kinetic_energy": "Sc 54%, O 46%"}, {"frequency_cm-1": 430, "symmetry": "Bu (⊥ b)", "relative_intensity": 49, "raman_active": false, "kinetic_energy": "O 50%, Sc 50%"}, {"frequency_cm-1": 433, "symmetry": "Au (∥ b)", "relative_intensity": 25, "raman_active": false, "kinetic_energy": "O 88%"}, {"frequency_cm-1": 476, "symmetry": "Au (∥ b)", "relative_intensity": 18, "raman_active": false, "kinetic_energy": "O 89%", "motion": "stretches Sc–O"}, {"frequency_cm-1": 686, "symmetry": "Ag", "relative_intensity": null, "raman_active": true, "kinetic_energy": "O 82%, Sc 18%", "motion": "stretches Sc–O"}], "all_absorbing_lines_cm-1": [130, 151, 178, 181, 188, 262, 297, 299, 327, 336, 364, 402, 406, 430, 433, 462, 476, 536, 584, 631, 680], "their_relative_intensities": [2, 15, 1, 19, 7, 15, 83, 4, 100, 1, 16, 2, 10, 49, 25, 10, 18, 15, 12, 2, 1]}, "ground_state": {"method": "r²SCAN", "program": "dft", "energy_above_hull_meV_per_atom": 66, "magnetic_order": "none"}, "notes_on_the_results": {"notes": ["The second strongest line, at 297 cm⁻¹, is 83% as strong as the strongest, so a small error could make them change places.", "The Born charges, as means over directions and each element's atoms, are 3.81 for Sc and −2.54 for O.", "The remaining notes are on the crystal's structure and ground state.", "The crystal lies 66 meV per atom above another structure of this formula, a measured one (COD 4501808) in space group Ia-3."]}, "run_times": {"this_property": ["r²SCAN DFPT Γ-point phonons, permittivity and Born charges with their ground state (15 atoms, 60 k-points, 80-point k-mesh for the field's response in a reduced basis): 5.8 min on 16 vCPUs (AMD EPYC)."]}}